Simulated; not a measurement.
{"formula": "CrPd5Pt2", "space_group": "Pbam", "property": "electric field gradients and quadrupole couplings", "method": {"name": "r²SCAN", "program": "our DFT code", "known_error": "These runs use our DFT code's usual PAW data, as the ground state did."}, "notes": ["The gradients are for atoms at rest. Vzz is the tensor's principal value of largest size. A coupling is the size of eQVzz/h, for the isotope's tabulated quadrupole moment Q (Stone, IAEA, INDC(NDS)-0833, 2021). A site's number counts its element's sites in the structure's order.", "Spin–orbit coupling is left out, which can move the gradients at and beside Pt. In our tests it moved some heavy elements' by next to nothing, and Bi's in Bi₂Se₃ by over half.", "We haven't compared a gradient at Pt with measurement, so the known error doesn't cover it.", "The gradients are those of the magnetic state, whose order, uneven filling of the orbitals or slight distortion can give a site a gradient or an asymmetry that the structure's symmetry forbids. Where it makes a site's atoms differ, the largest is given. An NQR line leaves out the hyperfine field of that order, which would split it.", "The remaining notes are on the crystal's structure and ground state.", "r²SCAN puts the magnetic metals Cr, Fe and Co too low in energy beside many of their compounds, so one that has been made can seem unstable, most of all where that element is among its competing phases.", "r²SCAN can give a metal moments that are too large, or that the real one lacks, and can choose the wrong order."], "caution": "Some of these results are doubtful; see the notes after them.", "structure": {"cell": {"a": 5.511, "b": 11.001, "c": 3.916}, "sites": [["Cr", "2a", 0, 0, 0], ["Pd", "2c", 0, 0.5, 0], ["Pd", "4g", 0.0018, 0.2459, 0], ["Pd", "4h", 0.2498, 0.8747, 0.5], ["Pt", "4h", 0.2461, 0.121, 0.5]], "relaxed_in": "r²SCAN", "starting_structure": "a calculated one from the Alexandria database"}, "values": {"sites": {"Cr": {"Vzz_1e21_V_per_m2": 0.99, "asymmetry": 0.55, "isotope": "53Cr", "quadrupole_coupling_size_MHz": 3.6, "highest_NQR_line_MHz": 1.89}, "Pd1": {"Vzz_1e21_V_per_m2": 3.69, "asymmetry": 0.3, "isotope": "105Pd", "quadrupole_coupling_size_MHz": 58.8, "highest_NQR_line_MHz": 17.3}, "Pd2": {"Vzz_1e21_V_per_m2": 2.19, "asymmetry": 0.27, "isotope": "105Pd", "quadrupole_coupling_size_MHz": 34.9, "highest_NQR_line_MHz": 10.3}, "Pd3": {"Vzz_1e21_V_per_m2": 2.09, "asymmetry": 0.54, "isotope": "105Pd", "quadrupole_coupling_size_MHz": 33.3, "highest_NQR_line_MHz": 9.51}, "Pt": {"Vzz_1e21_V_per_m2": -1.51, "asymmetry": 0.64, "Vzz_axis": "at 46° to its shortest bond (to Pd)"}}}, "ground_state": {"method": "r²SCAN", "program": "our DFT code", "energy_above_hull_meV_per_atom": 19, "magnetic_order": "antiferromagnetic"}, "notes_on_the_results": {"notes": ["At Pt, a coarser mesh of k-points changes the gradient by 8%.", "By Löwdin's projections in our DFT code, Pt's d orbitals hold 9.00 electrons, and dxy + dx²−y² − (dxz + dyz)/2 − dz² is +0.04, with z along the axis of Vzz. These counts move charge from anions to cations, so they compare only between sites with like neighbours, and to about 0.03 electron. A positive imbalance makes Vzz more positive, but uneven p orbitals, which aren't counted, often outweigh it.", "The gradient at Pd1, Pd2, Pd3 and Pt is what is left of large parts that cancel. In our repeats of gradients over 0.3 × 10²¹ V/m² that passed our other checks, our DFT code's and VASP's sizes differed by over a quarter at 3 of 36 sites of Pd.", "At Cr, Pd1, Pd2 and Pd3, a coarser mesh of k-points may change the gradient by up to a quarter, or by 0.04 × 10²¹ V/m² where it is small."]}, "run_times": {"this_property": ["Our DFT code, r²SCAN single point with electric field gradients (32 atoms, 210 k-points, spin-polarised): 2.2 min on 16 vCPUs (Intel Xeon).", "Our DFT code, r²SCAN single point with electric field gradients on a coarser k-mesh as a check, 3 runs (32 atoms, 108 k-points, spin-polarised): 90 s to 3.7 min each on 16 vCPUs (Intel Xeon), summing to 7.0 min.", "Our DFT code, r²SCAN search for the lowest filling of the orbitals with electric field gradients on a coarser k-mesh as a check (32 atoms, 108 k-points, spin-polarised): 3.3 min on 16 vCPUs (Intel Xeon).", "Our DFT code, r²SCAN single point (32 atoms, 224 k-points, spin-polarised): 73 s on 16 vCPUs (AMD EPYC).", "Together these used 3.7 vCPU-hours."]}}